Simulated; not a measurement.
{"material": "Ce(111) on TiSi-ended Ti₅Si₃(10−11) (Mn₅Si₃ structure)", "family": "metal films on silicides and a germanide", "design": {"metal": "Ce(111)", "substrate": "Ti5Si3(10-11):TiSi"}, "interface": "Ce(111) on TiSi-ended Ti₅Si₃(10−11) (Mn₅Si₃ structure)", "metal_structure": "fcc", "model": "A clean film on a clean face, at 0 K. It is strained to a common cell with at least six of its atoms to a layer, and never to a smaller one or a multiple of that, even where the two lattices match, so it usually meets the face at many different sites. The work of adhesion is the work to part them, or twice the metal's surface energy if that is less. The contact angle follows from it by the Young–Dupré equation.", "method": "r²SCAN+rVV10 with PAW at 450 eV, in the DFT code. The learned potential PET-MAD searched for the face's reconstruction and the film's placing, and DFT relaxed the lowest that it found, with the ceramic's lower half held and the film's outer layers rigid. There is no dipole correction. Each material's crystal and surface energy, and an insulator's band edges, were calculated once beforehand, and aren't among this design's timed runs.", "check_against_measurements": {"summary": "No measurement of wetting was found for these crystals, so the values are unchecked. On insulating oxides and halides, the same method's changes were 0.73 J/m² off, against 0.84 for predicting none.", "properties": {}}, "known_limit": "The work to part is the strained film's, while the metal's surface energy is the unstrained one. The contact angle, the cap on the work of adhesion and any interface energy therefore mix the two, and may be biased where the strain changes the film's area by over 5%, as it does in this cell. The size of that bias wasn't calculated.", "warnings": ["This face's ending names its highest atoms, or an ionic crystal's highest cation, which needn't make up its whole outer plane."], "caution": "Some of these results are doubtful; see the notes after them.", "work_of_adhesion_J_per_m2": 2.87, "work_to_part_J_per_m2": 2.96, "work_to_part_before_sides_relax_J_per_m2": 3.58, "work_to_part_by_PET_MAD_J_per_m2": 2.77, "given_back_as_sides_relax_J_per_m2": {"film": 0.54, "ceramic": 0.08}, "contact_angle_degrees": 0, "metal_surface_energy_J_per_m2": 1.44, "ceramic_surface_energy_mean_of_both_faces_J_per_m2": 2.6, "first_layer_above_highest_ceramic_atom_angstrom": 1.67, "first_layer_to_nearest_ceramic_atom": {"Ce–Ti": {"least_angstrom": 2.57, "mean_angstrom": 3.06, "film_atoms": 12, "film_atoms_near_the_least": 5, "near_means_within_angstrom": 0.35}, "Ce–Si": {"least_angstrom": 2.87, "mean_angstrom": 3.0, "film_atoms": 12, "film_atoms_near_the_least": 11, "near_means_within_angstrom": 0.35}}, "in_the_top_angstrom_of_a_cell_of_the_bare_face": "3 Ti and 3 Si", "area_angstrom2": 122.1, "film_principal_strains": [0.0626, 0.0354], "angle_as_laid_between_film_shortest_in_plane_bond_and_face_shortest_repeat_degrees": 23.8, "k_mesh": [3, 2, 1], "crystals": ["Ti₅Si₃ is indexed in P63/mcm, with a = 7.432 Å, c = 5.100 Å, as DFT relaxed it. It started from the Crystallography Open Database's entry 1541130, which PET-MAD relaxed first."], "structure_relaxed_by_PET_MAD": {"cell_angstrom": [[-5.95, 6.771, 0.0], [-12.077, -6.771, 0.0], [0.0, 0.0, 31.816]], "elements": ["Ti", "Ti", "Ti", "Ti", "Si", "Si", "Ti", "Ti", "Ti", "Ti", "Si", "Si", "Ti", "Ti", "Si", "Si", "Ti", "Ti", "Ti", "Ti", "Si", "Si", "Ti", "Ti", "Ti", "Ti", "Si", "Si", "Ti", "Ti", "Si", "Si", "Ti", "Ti", "Ti", "Ti", "Si", "Si", "Ti", "Ti", "Ti", "Ti", "Si", "Si", "Ti", "Ti", "Si", "Si", "Ti", "Ti", "Ti", "Ti", "Si", "Si", "Ti", "Ti", "Ti", "Ti", "Si", "Si", "Ti", "Ti", "Si", "Si", "Ti", "Ti", "Ti", "Ti", "Si", "Si", "Ti", "Ti", "Ti", "Ti", "Si", "Si", "Ti", "Ti", "Si", "Si", "Ti", "Ti", "Ti", "Ti", "Si", "Si", "Ti", "Ti", "Ti", "Ti", "Si", "Si", "Ti", "Ti", "Si", "Si", "Ce", "Ce", "Ce", "Ce", "Ce", "Ce", "Ce", "Ce", "Ce", "Ce", "Ce", "Ce", "Ce", "Ce", "Ce", "Ce", "Ce", "Ce", "Ce", "Ce", "Ce", "Ce", "Ce", "Ce", "Ce", "Ce", "Ce", "Ce", "Ce", "Ce", "Ce", "Ce", "Ce", "Ce", "Ce", "Ce", "Ce", "Ce", "Ce", "Ce", "Ce", "Ce", "Ce", "Ce", "Ce", "Ce", "Ce", "Ce"], "positions_angstrom": [[-3.651, 2.605, 5.5], [-12.665, 2.605, 5.5], [-10.896, -4.0, 5.7], [-7.832, 2.77, 5.7], [-3.85, 0.12, 5.846], [-12.864, 0.12, 5.846], [-1.268, 0.476, 5.846], [-10.282, 0.476, 5.846], [-5.739, 4.661, 6.399], [-8.802, -2.11, 6.399], [-7.718, 0.254, 6.165], [-16.731, 0.254, 6.165], [-14.76, -1.541, 6.44], [-5.746, -1.541, 6.44], [-13.372, -3.731, 6.533], [-10.308, 3.04, 6.533], [-5.732, 1.572, 7.215], [-14.746, 1.572, 7.215], [-11.75, -1.807, 7.283], [-8.686, 4.964, 7.283], [-4.104, 3.46, 7.873], [-7.168, -3.311, 7.873], [-2.686, 1.252, 7.895], [-11.7, 1.252, 7.895], [-11.771, -4.865, 8.243], [-8.707, 1.906, 8.243], [-9.792, -0.498, 8.226], [-6.728, 6.273, 8.226], [-16.212, -0.82, 8.548], [-7.198, -0.82, 8.548], [-13.636, -0.396, 8.6], [-4.622, -0.396, 8.6], [-6.443, 3.924, 9.23], [-9.506, -2.847, 9.23], [-13.966, -2.857, 9.218], [-10.902, 3.914, 9.218], [-6.73, 1.439, 9.786], [-9.794, -5.332, 9.786], [-4.148, 1.856, 9.914], [-13.162, 1.856, 9.914], [-11.693, -0.834, 10.229], [-2.68, -0.834, 10.229], [-1.565, 1.589, 10.231], [-10.578, 1.589, 10.231], [-17.672, -0.161, 10.554], [-8.658, -0.161, 10.554], [-4.212, 4.385, 10.652], [-7.276, -2.386, 10.652], [-11.704, -3.867, 11.256], [-8.635, 2.913, 11.232], [-14.641, -0.523, 11.224], [-5.629, -0.522, 11.239], [-10.061, -1.994, 11.828], [-7.005, 4.795, 11.822], [-5.616, 2.562, 11.894], [-8.688, -4.231, 11.878], [-14.642, -3.537, 12.244], [-11.573, 3.204, 12.204], [-3.702, 0.813, 12.275], [-12.705, 0.786, 12.257], [-1.109, 0.536, 12.59], [-10.104, 0.524, 12.571], [-7.521, 0.951, 12.654], [-10.579, -5.843, 12.66], [-12.377, -1.518, 13.335], [-3.409, -1.498, 13.323], [-4.791, 5.242, 13.225], [-7.817, -1.541, 13.2], [-12.731, -3.993, 13.886], [-9.642, 2.791, 13.844], [-7.074, 3.23, 13.905], [-10.126, -3.585, 13.935], [-5.633, 0.55, 14.327], [-14.583, 0.444, 14.303], [-4.449, 2.92, 14.226], [-7.516, -3.904, 14.153], [-2.619, 1.122, 14.636], [-11.557, 1.13, 14.568], [-10.108, -1.079, 14.636], [-7.124, 5.721, 14.656], [-14.58, -2.518, 15.232], [-5.609, -2.516, 15.077], [-8.504, 0.837, 15.223], [-11.583, -5.972, 15.201], [-12.904, -0.625, 15.998], [-4.098, -0.612, 16.007], [-11.511, -2.888, 16.005], [-8.584, 4.003, 15.997], [-5.322, 4.657, 16.055], [-8.298, -2.193, 16.042], [-6.624, 2.328, 16.266], [-9.614, -4.648, 16.262], [-4.094, 2.033, 16.687], [-13.024, 2.024, 16.556], [-13.507, -4.5, 16.608], [-10.428, 2.268, 16.571], [-18.441, -2.648, 18.655], [-20.977, 3.688, 18.763], [-17.546, 1.172, 18.519], [-20.586, -4.4, 18.797], [-24.413, -0.01, 17.924], [-19.853, -0.378, 17.863], [-24.315, -5.783, 18.946], [-28.277, -0.433, 17.697], [-23.369, -2.402, 18.394], [-27.399, -7.141, 17.813], [-30.281, -2.388, 18.445], [-26.871, -3.47, 18.856], [-19.234, -0.582, 21.144], [-16.446, -2.256, 21.087], [-19.486, 2.888, 21.2], [-22.216, -1.765, 20.859], [-19.488, -4.053, 21.35], [-22.458, 1.003, 20.467], [-25.45, -3.799, 21.294], [-22.488, -5.44, 21.169], [-25.396, -0.623, 20.539], [-28.386, -5.462, 21.008], [-25.426, -7.259, 21.029], [-28.36, -2.243, 21.109], [-20.193, 1.162, 23.649], [-17.204, -0.531, 23.649], [-14.214, -2.224, 23.649], [-23.213, -0.531, 23.649], [-20.223, -2.224, 23.649], [-17.233, -3.916, 23.649], [-26.232, -2.224, 23.649], [-23.242, -3.916, 23.649], [-20.252, -5.609, 23.649], [-29.251, -3.916, 23.649], [-26.262, -5.609, 23.649], [-23.272, -7.302, 23.649], [-18.22, -2.224, 26.316], [-21.18, 2.854, 26.316], [-18.19, 1.162, 26.316], [-21.239, -3.916, 26.316], [-24.199, 1.162, 26.316], [-21.21, -0.531, 26.316], [-24.258, -5.609, 26.316], [-27.219, -0.531, 26.316], [-24.229, -2.224, 26.316], [-27.278, -7.302, 26.316], [-30.238, -2.224, 26.316], [-27.248, -3.916, 26.316]]}, "structure_relaxed_by_DFT": {"cell_angstrom": [[-5.95, 6.771, 0.0], [-12.077, -6.771, 0.0], [0.0, 0.0, 31.816]], "elements": ["Ti", "Ti", "Ti", "Ti", "Si", "Si", "Ti", "Ti", "Ti", "Ti", "Si", "Si", "Ti", "Ti", "Si", "Si", "Ti", "Ti", "Ti", "Ti", "Si", "Si", "Ti", "Ti", "Ti", "Ti", "Si", "Si", "Ti", "Ti", "Si", "Si", "Ti", "Ti", "Ti", "Ti", "Si", "Si", "Ti", "Ti", "Ti", "Ti", "Si", "Si", "Ti", "Ti", "Si", "Si", "Ti", "Ti", "Ti", "Ti", "Si", "Si", "Ti", "Ti", "Ti", "Ti", "Si", "Si", "Ti", "Ti", "Si", "Si", "Ti", "Ti", "Ti", "Ti", "Si", "Si", "Ti", "Ti", "Ti", "Ti", "Si", "Si", "Ti", "Ti", "Si", "Si", "Ti", "Ti", "Ti", "Ti", "Si", "Si", "Ti", "Ti", "Ti", "Ti", "Si", "Si", "Ti", "Ti", "Si", "Si", "Ce", "Ce", "Ce", "Ce", "Ce", "Ce", "Ce", "Ce", "Ce", "Ce", "Ce", "Ce", "Ce", "Ce", "Ce", "Ce", "Ce", "Ce", "Ce", "Ce", "Ce", "Ce", "Ce", "Ce", "Ce", "Ce", "Ce", "Ce", "Ce", "Ce", "Ce", "Ce", "Ce", "Ce", "Ce", "Ce", "Ce", "Ce", "Ce", "Ce", "Ce", "Ce", "Ce", "Ce", "Ce", "Ce", "Ce", "Ce"], "positions_angstrom": [[-3.651, 2.605, 5.5], [-12.665, 2.605, 5.5], [-10.896, -4.0, 5.7], [-7.832, 2.77, 5.7], [-3.85, 0.12, 5.846], [-12.864, 0.12, 5.846], [-1.268, 0.476, 5.846], [-10.282, 0.476, 5.846], [-5.739, 4.661, 6.399], [-8.802, -2.11, 6.399], [-7.718, 0.254, 6.165], [-16.731, 0.254, 6.165], [-14.76, -1.541, 6.44], [-5.746, -1.541, 6.44], [-13.372, -3.731, 6.533], [-10.308, 3.04, 6.533], [-5.732, 1.572, 7.215], [-14.746, 1.572, 7.215], [-11.75, -1.807, 7.283], [-8.686, 4.964, 7.283], [-4.104, 3.46, 7.873], [-7.168, -3.311, 7.873], [-2.686, 1.252, 7.895], [-11.7, 1.252, 7.895], [-11.771, -4.865, 8.243], [-8.707, 1.906, 8.243], [-9.792, -0.498, 8.226], [-6.728, 6.273, 8.226], [-16.212, -0.82, 8.548], [-7.198, -0.82, 8.548], [-13.636, -0.396, 8.6], [-4.622, -0.396, 8.6], [-6.443, 3.924, 9.23], [-9.506, -2.847, 9.23], [-13.966, -2.857, 9.218], [-10.902, 3.914, 9.218], [-6.73, 1.439, 9.786], [-9.794, -5.332, 9.786], [-4.148, 1.856, 9.914], [-13.162, 1.856, 9.914], [-11.693, -0.834, 10.229], [-2.68, -0.834, 10.229], [-1.565, 1.589, 10.231], [-10.578, 1.589, 10.231], [-17.672, -0.161, 10.554], [-8.658, -0.161, 10.554], [-4.212, 4.385, 10.652], [-7.276, -2.386, 10.652], [-11.689, -3.882, 11.244], [-8.623, 2.9, 11.236], [-14.636, -0.525, 11.204], [-5.625, -0.524, 11.217], [-10.063, -1.997, 11.827], [-7.0, 4.787, 11.819], [-5.606, 2.546, 11.886], [-8.676, -4.234, 11.872], [-14.646, -3.56, 12.242], [-11.58, 3.2, 12.219], [-3.691, 0.793, 12.261], [-12.702, 0.778, 12.248], [-1.094, 0.522, 12.575], [-10.097, 0.517, 12.566], [-7.507, 0.922, 12.641], [-10.56, -5.866, 12.635], [-12.369, -1.542, 13.286], [-3.383, -1.515, 13.303], [-4.768, 5.214, 13.199], [-7.828, -1.56, 13.2], [-12.72, -4.012, 13.874], [-9.649, 2.784, 13.874], [-7.07, 3.208, 13.869], [-10.122, -3.606, 13.906], [-5.583, 0.498, 14.257], [-14.571, 0.419, 14.25], [-4.454, 2.882, 14.222], [-7.519, -3.926, 14.159], [-2.592, 1.095, 14.619], [-11.56, 1.103, 14.559], [-10.131, -1.09, 14.631], [-7.077, 5.691, 14.628], [-14.561, -2.585, 15.202], [-5.618, -2.539, 15.09], [-8.496, 0.827, 15.209], [-11.549, -5.992, 15.156], [-12.912, -0.69, 15.914], [-4.07, -0.671, 15.956], [-11.482, -2.931, 15.974], [-8.485, 3.976, 16.001], [-5.284, 4.608, 16.039], [-8.395, -2.274, 16.032], [-6.526, 2.26, 16.175], [-9.577, -4.692, 16.22], [-4.004, 1.973, 16.686], [-12.967, 1.946, 16.572], [-13.431, -4.557, 16.574], [-10.357, 2.284, 16.476], [-18.157, -2.916, 18.704], [-20.935, 3.42, 18.795], [-17.431, 1.101, 18.554], [-20.342, -4.728, 18.674], [-24.475, -0.14, 17.744], [-19.844, -0.384, 17.788], [-24.53, -5.524, 18.992], [-28.517, -0.333, 17.702], [-23.094, -2.421, 18.405], [-27.343, -7.154, 17.753], [-30.132, -2.457, 18.438], [-26.686, -3.36, 18.706], [-19.171, -0.463, 21.207], [-16.466, -2.213, 21.037], [-19.442, 2.796, 21.088], [-22.064, -1.841, 20.907], [-19.49, -4.037, 21.251], [-22.428, 1.054, 20.523], [-25.194, -3.611, 21.196], [-22.49, -5.412, 21.178], [-25.332, -0.798, 21.082], [-28.285, -5.432, 21.077], [-25.477, -7.384, 21.009], [-28.423, -2.285, 21.085], [-20.135, 1.241, 23.736], [-17.146, -0.452, 23.736], [-14.156, -2.145, 23.736], [-23.154, -0.452, 23.736], [-20.165, -2.145, 23.736], [-17.175, -3.838, 23.736], [-26.174, -2.145, 23.736], [-23.184, -3.838, 23.736], [-20.194, -5.53, 23.736], [-29.193, -3.838, 23.736], [-26.204, -5.53, 23.736], [-23.214, -7.223, 23.736], [-18.162, -2.145, 26.404], [-21.122, 2.933, 26.404], [-18.132, 1.241, 26.404], [-21.181, -3.838, 26.404], [-24.141, 1.241, 26.404], [-21.151, -0.452, 26.404], [-24.2, -5.53, 26.404], [-27.16, -0.452, 26.404], [-24.171, -2.145, 26.404], [-27.22, -7.223, 26.404], [-30.18, -2.145, 26.404], [-27.19, -3.838, 26.404]]}, "work_of_adhesion_is_capped": "The calculated work to part is larger than the metal's own work of cohesion, so the work of adhesion is the latter. The work to part is the interface's, and a margin of under about 0.1 J/m² doesn't settle which would break first.", "notes_on_the_results": {"warnings": ["The first layer's atoms have moved sideways against one another by 0.9 Å in rms, so that layer has turned or rearranged under the rest of the film, and the results are for that structure. In PET-MAD this placing takes 2.77 J/m² to part, against a median of 2.68 for all 16."]}, "run_times": ["search of a film's placings with PET-MAD (144 atoms): 238 s on 16 vCPUs (AMD EPYC).", "r²SCAN+rVV10 relaxation of a slab, 10 runs (48 to 144 atoms): 3,988 to 7,602 s each on 16 vCPUs (AMD EPYC, Intel Xeon).", "r²SCAN+rVV10 relaxation of a slab, 2 runs (96 atoms): 110 to 379 s each on 16 vCPUs (AMD EPYC, Intel Xeon)."]}